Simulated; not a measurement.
{"formula": "ScMgSn3", "space_group": "Pbcm", "property": "orbital make-up of the electronic states", "method": {"name": "r²SCAN, with Löwdin's projections of the states", "program": "our DFT code", "known_error": "In our tests on 61 crystals, our DFT code and VASP agreed within 0.05 eV on a centre and 1 point on a share nine times in ten, but another choice of orbitals often changes a share by 10 to 60% of itself, and typically moves a centre by 0.1 eV, or by 0.3 for an early metal's d and 0.7 for a metal's p."}, "notes": ["Our DFT code projects the states on free atoms' orbitals, made orthogonal by Löwdin's method, and our own script averages over energy, so counts and shares are approximate.", "A shell's centre is the mean energy of the middle 80% of its filled states, over all its element's atoms, and its marks are the means around their 10% and 90% points. Its count includes its share of the bonds, so a formally empty shell has one too.", "Energies are from the Fermi level, and states are counted down to −17 eV. A shell may have gaps between its marks, so its centre is a mean and needn't be a level. Weight in a distant band can pull a mark far out, and the centre too.", "Densities of states are of both spins, and are converged to about 5%, except beside narrow peaks and in dips. Those at the Fermi level are averaged over about 0.1 eV, so beside a steep edge they take in its tail.", "The rest of the states lies in shells that aren't named, such as most elements' outer s, or in no orbital, as between the atoms. Most metals' empty p shells aren't projected on, so their neighbours' counts and shares take in part of that weight.", "The d shell of Sc is wide enough to take in part of the neighbours' states, so its weight in the filled states and at the Fermi level can be too high.", "These states are calculated without spin–orbit coupling, which would split Sn 5p.", "The remaining notes are on the crystal's structure and ground state.", "r²SCAN puts grey tin, the reference for Sn, about 0.1 eV per atom too far below white tin, the metal (against the real difference in Mehl et al., arXiv:2010.07168). So a metal's formation energy can be about 0.1 eV too high for each Sn atom, as our fit to measured intermetallics also finds, with a wide scatter. That changes its energy above the hull only where elemental Sn is a competing phase."], "values": {"filled_shells": {"Sc 3d": {"electrons_per_atom": 2.0, "centre_eV": -1.64, "lower_mark_eV": -5.6, "upper_mark_eV": -0.3}, "Sn 5s": {"electrons_per_atom": 1.6, "centre_eV": -7.23, "lower_mark_eV": -9.9, "upper_mark_eV": -2.7}, "Sn 5p": {"electrons_per_atom": 2.9, "centre_eV": -2.88, "lower_mark_eV": -7.2, "upper_mark_eV": -0.7}}, "states_at_the_fermi_level_per_eV_per_atom": 0.45, "mean_states_per_eV_per_atom_in_ranges_from_the_fermi_level": {"−1.5 to 0 eV": 0.52, "−0.3 to 0 eV": 0.49, "0 to 0.3 eV": 0.44, "0 to 1.5 eV": 0.47}, "shares_at_the_fermi_level_percent": {"Sn 5p": 56, "Sc 3d": 28, "Sn 5s": 7, "the rest": 9}, "states_at_the_fermi_level_per_eV_per_atom_of_its_element": {"Sc 3d": 0.65, "Sn 5s": 0.054, "Sn 5p": 0.42}}, "structure": {"cell": {"a": 12.77, "b": 5.999, "c": 6.176}, "sites": [["Sc", "4d", 0.1855, 0.0054, 0.25], ["Mg", "4c", 0.3851, 0.25, 0], ["Sn", "4c", 0.9995, 0.25, 0], ["Sn", "4d", 0.2233, 0.5049, 0.25], ["Sn", "4d", 0.4112, 0.7992, 0.25]], "relaxed_in": "r²SCAN", "starting_structure": "a calculated one from the Alexandria database"}, "ground_state": {"method": "r²SCAN", "program": "our DFT code", "energy_above_hull_meV_per_atom": 69, "magnetic_order": "none"}, "notes_on_the_results": {"notes": ["Within 1.5 eV of the Fermi level the density of states, per eV and atom and averaged over about 0.1 eV, is highest (0.82) at the upper end of that range. Within 1.5 eV of the Fermi level it is lowest (0.38) at +0.85 eV."]}, "run_times": {"this_property": ["Our DFT code, r²SCAN single point with density of states (20 atoms, 108 k-points, 726-point k-mesh for the density of states): 2.4 min on 16 vCPUs (Intel Xeon)."]}}